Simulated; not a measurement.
{"formula": "CaMgGe", "space_group": "Pnma", "property": "effective masses", "method": {"name": "r²SCAN without spin–orbit coupling or phonons, as the bare bands' conductivity masses, averaged over each edge's carriers at 300 K", "program": "The DFT code and BoltzTraP2 26.3.1", "known_error": "In our tests against HSE06 with spin–orbit coupling, r²SCAN's mean masses were 8% off for the electrons of 12 semiconductors and 13% off for the holes of nine, which were mostly too light."}, "notes": ["A carrier's mass is the harmonic mean over directions.", "The distance to the next band is the least at one k-point, among the states within 0.1 eV of the edge.", "Coordinates of k are in the reciprocal axes of the conventional cell."], "caution": "The crystal's structure or ground state is in some doubt; see the notes after the results.", "structure": {"cell": {"a": 7.5, "b": 4.439, "c": 8.332}, "sites": [["Ca", "4c", 0.0198, 0.25, 0.1804], ["Mg", "4c", 0.1425, 0.25, 0.5632], ["Ge", "4c", 0.2691, 0.25, 0.8854]], "relaxed_in": "r²SCAN", "starting_structure": "a calculated one from the Materials Project"}, "values": {"electron_mass_mₑ": 0.55, "electron_masses_by_direction_mₑ": {"along c": 0.36, "along b": 0.5, "along a": 1.6}, "electron_density_of_states_mass_mₑ": 1.3, "effective_density_of_conduction_states_at_300_K_per_cm3": 3.6e+19, "conduction_bottom_at": "zone-boundary point k = (0, 0.5, 0.5)", "distance_to_the_next_conduction_band_eV": 0.0, "hole_mass_mₑ": 0.31, "hole_masses_by_direction_mₑ": {"along a": 0.15, "along c": 0.52, "along b": 0.9}, "hole_density_of_states_mass_mₑ": 0.4, "effective_density_of_valence_states_at_300_K_per_cm3": 6.3e+18, "valence_top_at": "Γ", "distance_to_the_next_valence_band_eV": 0.04}, "ground_state": {"method": "r²SCAN", "program": "dft", "energy_above_hull_meV_per_atom": 0, "magnetic_order": "none"}, "notes_on_the_results": {"notes": ["Two bands meet at the conduction bottom.", "The remaining notes are on the crystal's structure and ground state.", "Learned potentials relaxed some other structures of this formula and put them higher, and DFT didn't calculate them, so one may still be lower.", "In r²SCAN, a gap as narrow as this crystal's is often half the real one, or less."]}, "run_times": {"this_property": ["r²SCAN single point with band energies (12 atoms, 90 k-points, bands at 45 k-points): 12 s on 4 vCPUs (AMD EPYC).", "r²SCAN single point with band energies, 5 runs (12 atoms, 90 k-points): from 17 s (bands at 259 k-points) to 34 s (bands at 320 k-points) on 16 vCPUs (AMD EPYC), summing to 2.2 min.", "BoltzTraP2, band interpolation and Boltzmann transport (12 atoms, 5 bands, 736 irreducible k-points): 19 s on 4 vCPUs (Intel Xeon).", "Together these used 38 vCPU-minutes."]}}